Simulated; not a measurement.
{"fragment": "SiH3", "formula": "SiH3", "covered_by": "N(CH3)2*, 5 in the cell, or 4.5 a nm²", "face": "Mo(110)", "about": "Part of a network of reactions for the thermal atomic layer deposition of Mo on itself. The slab was cut from the crystal at rev-vdW-DF2's lattice (a = 3.149 Å), and is 6.7 Å thick, with its lowest 50% of atoms held. In rev-vdW-DF2's tests of this slab with Cl, CO and an adatom, a finer k-mesh than the energies' moved an energy of adsorption by up to 0.03 eV (1.5%), a wider cell (where the site was the same) by 0.02 eV (0.8%), and more held layers by 0.02 eV (0.9%), where the percentages are of those energies' mean size. ", "method": "Plane-wave PAW DFT in our DFT code. rev-vdW-DF2 made the structures and vibrations, from starts that learned potentials proposed, and r²SCAN+rVV10, optB88-vdW and RPBE are single points on those structures. optB88-vdW is close kin to rev-vdW-DF2, so their agreement shows little. RPBE has no dispersion, so it binds large fragments too weakly, to the slab and to each other. A star marks what is adsorbed. Energies are electronic, with no zero-point energy unless they say so. PET-MAD ran with D3 dispersion. The slab is Mo64, with its lowest 32 atoms held, in a cell of 1.12 nm² by 22.5 Å, with a dipole correction. Its k-mesh is 2×2 shifted for structures and 3×3 for energies, which are extrapolated from a Gaussian smearing of 0.2 eV. Each energy had a search for lower electronic states. rev-vdW-DF2's also tested for a magnet, and the other methods have spin only where it found one. In a bond or a structure the slab's atoms are marked (s) and the layer's (l), and z is from the slab's highest atom under the layer alone. Atoms count as bonded within 1.22 times the sum of their covalent radii plus 0.1 Å, and hollows of different stacking aren't told apart. Wavenumbers are with the slab held still, so by the reduced mass the stretch of a bond to one of its atoms is too low, by up to about half where that atom is much the lighter. The layer is held still too, so the stretch of a heavy atom's bond to one of its light atoms can be several times too low. The layer's copies are spectators, and whatever the equation names is added to them. Every structure has that same count, which stay whole on the slab but are arranged anew, and its energy is taken against the layer alone, as its own search arranged it, which needn't be the lowest way. What is added can squeeze the spectators into the rest of a small cell, which can cost more than on a wide face at this coverage. Only a metal atom that is added, bare or in a complex, may bond to spectators, and not if one of its ligands is their like. Any other bond to one counts as another species, and so as another step. Whether such a layer would form, or last at a process's temperature, isn't tested here.", "the_layer_alone_in_rev-vdW-DF2": {"copies_by_their_bonds": {"N to 2 Mo": 3, "H to 1 Mo; N to 2 Mo": 2}}, "known_errors": ["Against 9 binding energies of H, O and small molecules on Ru, Rh and Ir, derived from measurements, the mean absolute error was 0.33 eV (29% of the mean size) in rev-vdW-DF2, 0.49 (43%) in r²SCAN+rVV10, 0.33 (29%) in optB88-vdW and 0.29 (25%) in RPBE. In rev-vdW-DF2, all of them were too strong. RPBE's error is mostly that of NH₃ and two alkanes, which it binds too weakly or not at all. In rev-vdW-DF2, 7 differences between them of over 0.2 eV (0.61 on average) were 25% off, and 100% had the right sign. So rev-vdW-DF2 missed our pass mark (0.2 eV and 25%, with differences under 50% off and 85% right in sign). Trends between faces are barely tested. No measured case had a halogen, a precursor or a large ligand, or was on Mo or a compound.", "That check is of clean faces. Among spectators only two values were checked, water's binding among O on Ru and CO's barrier to burning among O on Rh (with 0.44 of a layer, against the measured 0.5), and the mean absolute error was 0.18 eV (20% of the mean size) in rev-vdW-DF2, 0.33 (37%) in r²SCAN+rVV10, 0.18 (21%) in optB88-vdW and 0.27 (30%) in RPBE. These are too few for a pass.", "A lower arrangement may exist. A fragment that is no step's reactant has seldom had such a start.", "Of 161 random states and tops on covered faces, a search twice as long from another seed found one lower by over 0.1 eV for 29 (18%), by 1.12 eV at most, and only a higher one for 25. It found one for 1 of the 2 that had none.", "In 14 random cases with no spin in the narrower cells, VASP's r²SCAN+rVV10 gave the saddles' heights over their two ends within 0.008 eV of this program's on average (1.0% of their mean size), and 0.04 eV at worst."], "search": "The learned potential PET-MAD relaxed 72 starts, and then 32 changes to the lowest. Some were set aside, as it broke up (22 starts); a spectator broke up (2 starts); a spectator rose out of contact with the slab (1 start). Another learned potential relaxed the lowest again. DFT relaxed 2 of the proposed structures.", "reaction": "SiH4(g) → SiH3* + 0.5 H2(g)", "its_energy_eV": {"covered": {"rev-vdW-DF2": -1.52, "r²SCAN+rVV10": -1.76, "optB88-vdW": -1.39, "RPBE": -0.55, "range": "1.21 eV, 93% of their mean size (0.37 eV without RPBE)", "signs": "agree"}, "clean": {"rev-vdW-DF2": -2.11, "r²SCAN+rVV10": -2.36, "optB88-vdW": -1.95, "RPBE": -1.61}}, "rise_from_the_clean_face_eV": {"rev-vdW-DF2": 0.59, "r²SCAN+rVV10": 0.61, "optB88-vdW": 0.56, "RPBE": 1.05, "range": "0.49 eV, 70% of their mean size (0.05 eV without RPBE)", "signs": "agree"}, "in_rev-vdW-DF2": {"bonded": "Si to 3 Mo; H to 1 Mo (×2)", "bonded_on_the_clean_face": "Si to 3 Mo; H to 1 Mo (×2)", "bonds_to_the_slab_Å": {"Si1–Mo(s)": [2.44, 2.53, 2.55], "H3–Mo(s)": [1.85], "H4–Mo(s)": [1.84]}, "own_bonds_Å": {"Si1–H2": 1.51, "Si1–H3": 1.67, "Si1–H4": 1.78}, "bader_charge_e": -0.57, "bader_charges_e": {"Si1": 1.12, "H2": -0.65, "H3": -0.57, "H4": -0.48}, "work_function_eV": {"the_layer_alone": 3.08, "with_it": 3.18}, "wavenumbers_cm-1": "205 215 341 443 520 546 615 768 1237 1490 1492 2043", "to_the_nearest_spectators_Å": ["H3–H(l) 2.11", "H4–H(l) 2.46", "Si1–H(l) 3.05"], "structure_Å": "Si1 0.00 0.00 1.56; H2 0.03 0.04 3.06; H3 -0.34 -1.63 1.52; H4 -1.61 0.74 1.47; Mo(s) -1.24 0.95 -0.32; Mo(s) -0.16 -1.72 -0.32; Mo(s) 1.66 0.89 -0.13; H(l) -1.77 -2.68 2.67; H(l) -3.50 0.09 2.90; H(l) 1.58 -2.51 2.29"}, "run_times": ["a search for a fragment's layers with the learned potential PET-MAD (136 atoms): 2,316 s on 16 vCPUs (AMD EPYC).", "anneals by molecular dynamics, and relaxations with a learned potential, and not DFT (109 atoms): 113 s on one shared H100.", "relaxations with a learned potential, and not DFT, 2 runs (109 to 113 atoms): 1 to 2 s each on one shared H100.", "rev-vdW-DF2 relaxation of a slab in our DFT code, 7 runs (109 to 113 atoms): 74 to 368 s each on 16 vCPUs (AMD EPYC, Intel Xeon).", "rev-vdW-DF2 single point on a slab in our DFT code, with a search for lower electronic states, 4 runs (109 to 113 atoms): 26 to 389 s each on 16 vCPUs (AMD EPYC).", "a search for a fragment's poses with the learned potential PET-MAD (68 atoms): 80 s on 16 vCPUs (AMD EPYC).", "a search for a fragment's poses among spectators with the learned potential PET-MAD (113 atoms): 467 s on 16 vCPUs (AMD EPYC).", "r²SCAN+rVV10 single point on a slab in our DFT code, with a search for lower electronic states, 2 runs (109 to 113 atoms): 159 to 216 s each on 16 vCPUs (AMD EPYC, Intel Xeon).", "optB88-vdW single point on a slab in our DFT code, with a search for lower electronic states, 2 runs (109 to 113 atoms): 46 to 63 s each on 16 vCPUs (AMD EPYC, Intel Xeon).", "RPBE single point on a slab in our DFT code, with a search for lower electronic states, 2 runs (109 to 113 atoms): 58 to 165 s each on 16 vCPUs (AMD EPYC, Intel Xeon).", "rev-vdW-DF2 force constants of an adsorbate by finite differences in our DFT code (113 atoms): 612 s on 16 vCPUs (Intel Xeon)."]}